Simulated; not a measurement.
{"formula": "BaMnV2O8", "space_group": "C2/m", "property": "band gap", "method": {"name": "HSE06, without phonons or spin–orbit coupling", "program": "dft", "known_error": "In our tests on 44 magnetic insulators of 3d metals, HSE06 missed the measured gap, mostly an edge of absorption, by 0.7 eV on average, and was usually too wide."}, "notes": ["The least direct gap is taken within one spin.", "HSE06's band edges were sought on its k-mesh, at points where the ground state's bands lie at or near their edges, and where its own levels pointed to a narrower gap. So a place that symmetry doesn't fix is usually taken from those bands, and is only rough.", "Excitations within a partly filled d shell can absorb light far below this gap.", "Coordinates of k are in the reciprocal axes of the conventional cell.", "The remaining notes are on the crystal's structure and ground state.", "r²SCAN+U can choose the wrong magnetic order, or give one to a crystal that really has none."], "caution": "The crystal's structure or ground state is in some doubt; see the notes after the results.", "structure": {"cell": {"a": 8.49, "b": 5.486, "c": 7.532, "beta": 94.38}, "sites": [["Ba", "2a", 0, 0, 0], ["Mn", "2c", 0, 0, 0.5], ["V", "4i", 0.3724, 0, 0.6981], ["O", "4i", 0.2191, 0, 0.5411], ["O", "4i", 0.3159, 0, 0.9039], ["O", "8j", 0.0125, 0.2382, 0.3203]], "relaxed_in": "r²SCAN+U (U = 1.7 eV on Mn and 1 eV on V)", "starting_structure": "a calculated one, made by putting other elements into a structure from the Materials Project or the Crystallography Open Database and relaxing it with the learned potential PET-OMat"}, "values": {"band_gap_eV": 3.38, "gap_type": "between opposite spins", "valence_top_at": "zone-boundary point k = (0, 0, 0.5)", "conduction_bottom_at": "near k = (0.4, 0, 0.02)", "least_direct_gap_eV": 3.5, "least_direct_gap_at": "near k = (0.31, 0, −0.18)", "sizes_of_the_largest_moments_within_atomic_spheres_μB": {"Mn": 2.57}}, "ground_state": {"method": "r²SCAN+U", "program": "dft", "energy_above_hull_meV_per_atom": 0, "band_gap_eV": 2.32, "magnetic_order": "ferromagnetic", "kind_of_order_is_decided_in_this_method": false}, "notes_on_the_results": {"notes": ["The valence top is in the minority spin, and the conduction bottom in the other.", "The remaining notes are on the crystal's structure and ground state.", "The magnetic order is undecided, since the lowest states are too close to rank with confidence.", "The gap depends on the order: in r²SCAN+U and on the same k-points, another state, with opposed spins and no net moment, has a gap that is 0.08 eV wider."]}, "run_times": {"this_property": ["HSE06 single point with band energies (12 atoms, 48 k-points, bands at 6 k-points, spin-polarised): 33 s on 16 vCPUs (AMD EPYC)."]}}